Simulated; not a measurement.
{"material": "amorphous Ta₀.₆Sc₀.₄O₂.₁ on monolayer MoS₂", "family": "amorphous insulators on monolayer channels", "design": {"channel": "MoS2", "host": "Ta", "guest": "Sc", "share": 0.4, "nitrogen": 0}, "what": "one periodic stack of amorphous Ta₀.₆Sc₀.₄O₂.₁ and monolayer MoS₂, with two interfaces", "formula": "Mo12Sc14Ta22H8O80S24", "method": "A stack is periodic, with one perfect trigonal prismatic sheet of 12 formula units between the two faces of a film of the insulator. The film was melted and quenched alone by the learned potential PET-MAD, with every mass set to 25 u, and four hydrogens on each face, which extra anions balance (two H₂O in an oxide). Restraints kept it within 21 Å, the anions apart, and each hydrogen on an anion near its face. That potential, with D3's dispersion, laid the sheet on the film and set the stack's height. Then r²SCAN+rVV10 relaxed its atoms for up to about eight steps at Γ, and r²SCAN at one other k-point lined up the sheet and the film's middle by the potentials at their atoms. The insulator's edges are medians over 6 cells of the glass alone, which PET-MAD quenched and r²SCAN relaxed. They are from PBE0 with 1/ε∞ of exact exchange, in one snapshot of PET-MAD's zero-point and 300 K vibrations. The sheet is cut from the 2H crystal, as r²SCAN+rVV10 relaxes that. Its edges are the free sheet's in HSE06, each moved as spin–orbit coupling moves r²SCAN's. The code is our DFT code, but for the crystal, the spin–orbit shifts and the glass's ε∞, which are VASP's.", "check_against_measurements": {"summary": "This method failed its check, against 20 barriers for holes by photoemission on MoS₂ and WS₂ of one or more layers. A change of insulator was 1.31 eV off (root mean square), where 0.5 was allowed and predicting no change gives 1.28. The values were 1.0 eV off, and the worst, one each of TiO₂ and ZnO, 2.5 eV. Three changes of channel on silica were 0.95 eV off, against 0.57. Six conduction edges by internal photoemission were from 0.4 eV too low to 1.4 eV too high. These figures are from before hydrogen was tethered to the anions in the melt. The channel's gap, which the barrier for electrons subtracts, is unchecked, as are the density, the permittivity and the bonds.", "properties": {}}, "caveats": ["The barriers rest on the dipoles of the film's faces, which the potential and the assumed amount of hydrogen set, and the standard errors leave that out. The potential feels no long-range field, and nothing keeps a film unpolarised. So a stack's barriers are for the film's middle, between faces whose own can differ by 2 eV. An insulator that is grown on a sheet may meet it quite differently, and its screening of the sheet's gap isn't included.", "A stack has a gap if r²SCAN gives it over 0.3 eV at its one k-point. The others are averaged in, and the mean is unsound if they are the majority.", "By our own rule, a cell is partly crystallised if its cations' strongest Bragg peak is over half a perfect crystal's. Glassy ones have 0.15 to 0.4 of it, and some lie between.", "The hybrid's gaps of these glasses can miss those of real films by about 2 eV either way. Silica's is 9.9 eV against a measured 8.9 (Afanas'ev and Stesmans, 2000).", "The quick quench leaves defects in some films, such as molecules of water, or silicon with under four anions."], "this_stack": {"electron_barrier_ev": 2.362, "hole_barrier_ev": 1.435, "r2scan_gap_at_one_k_point_ev": 2.133}, "mean_of_all_stacks": {"electron_barrier_ev": 1.823, "hole_barrier_ev": 1.975, "percent_with_a_gap": 100.0}, "partly_crystallised": false, "strongest_bragg_peak_of_the_cations": 0.295, "closest_pair_across_without_hydrogen": {"atoms": "S–O", "angstrom": 3.07}, "hydrogens_on_no_anion": 0, "oxygens_with_two_or_more_hydrogens": 2, "quench_ps": 14.7, "structure_from_learned_potential": {"lattice_angstrom": [[11.0, 0.0, 0.0], [-5.5, 9.526, 0.0], [0.0, 0.0, 26.447]], "sites_fractional": [["Mo", 0.1654, 0.6573, 0.0546], ["S", 0.8315, 0.3235, 0.9956], ["S", 0.8306, 0.3232, 0.1132], ["Mo", 0.3333, 0.991, 0.055], ["S", 0.9976, 0.6569, 0.9961], ["S", 0.9968, 0.6556, 0.1128], ["Mo", 0.1643, 0.1573, 0.0553], ["S", 0.8311, 0.8234, 0.9957], ["S", 0.8302, 0.8236, 0.1135], ["Mo", 0.3321, 0.4912, 0.055], ["S", 0.9986, 0.1571, 0.9962], ["S", 0.9972, 0.157, 0.1137], ["Mo", 0.4994, 0.824, 0.0542], ["S", 0.165, 0.4909, 0.9962], ["S", 0.1647, 0.4908, 0.1135], ["Mo", 0.5002, 0.3242, 0.0548], ["S", 0.1637, 0.9888, 0.9978], ["S", 0.1649, 0.9904, 0.1136], ["Mo", 0.665, 0.6565, 0.0544], ["S", 0.3329, 0.3236, 0.9972], ["S", 0.3327, 0.3245, 0.1136], ["Mo", 0.8312, 0.9901, 0.0545], ["S", 0.4982, 0.6562, 0.9957], ["S", 0.4993, 0.658, 0.1133], ["Mo", 0.665, 0.1569, 0.0543], ["S", 0.332, 0.8244, 0.9958], ["S", 0.3332, 0.8243, 0.1133], ["Mo", 0.83, 0.4891, 0.0544], ["S", 0.4985, 0.1574, 0.9957], ["S", 0.4997, 0.1579, 0.1135], ["Mo", 0.9959, 0.8224, 0.0551], ["S", 0.665, 0.4902, 0.9956], ["S", 0.6652, 0.4909, 0.1134], ["Mo", 0.9977, 0.3235, 0.0547], ["S", 0.666, 0.9911, 0.9954], ["S", 0.6652, 0.9909, 0.113], ["O", 0.2244, 0.1078, 0.8916], ["O", 0.5365, 0.1238, 0.5021], ["O", 0.6327, 0.6131, 0.5805], ["O", 0.343, 0.6502, 0.2679], ["O", 0.7289, 0.8601, 0.4058], ["Sc", 0.12, 0.1877, 0.8389], ["Ta", 0.8897, 0.0347, 0.4302], ["O", 0.5135, 0.7158, 0.4912], ["O", 0.7948, 0.4865, 0.5805], ["O", 0.1511, 0.7931, 0.218], ["O", 0.7594, 0.3456, 0.4582], ["O", 0.382, 0.7907, 0.69], ["O", 0.5092, 0.261, 0.7558], ["Sc", 0.3191, 0.619, 0.5237], ["O", 0.1164, 0.0347, 0.79], ["O", 0.2594, 0.0609, 0.5201], ["O", 0.7502, 0.802, 0.8053], ["Ta", 0.0729, 0.7501, 0.2838], ["Ta", 0.6133, 0.4571, 0.6101], ["Sc", 0.0486, 0.9511, 0.5477], ["O", 0.3273, 0.5807, 0.8452], ["O", 0.2024, 0.4729, 0.3436], ["O", 0.5461, 0.3684, 0.538], ["O", 0.289, 0.1793, 0.3361], ["O", 0.5084, 0.8091, 0.7881], ["Ta", 0.6115, 0.1722, 0.7993], ["O", 0.5734, 0.0505, 0.74], ["O", 0.0218, 0.4903, 0.7553], ["O", 0.2012, 0.8802, 0.3265], ["O", 0.967, 0.0056, 0.486], ["O", 0.7573, 0.1694, 0.3603], ["Sc", 0.5506, 0.8474, 0.4358], ["O", 0.5963, 0.2395, 0.6149], ["Sc", 0.9372, 0.268, 0.7438], ["O", 0.2035, 0.3482, 0.8958], ["O", 0.766, 0.6238, 0.4806], ["Sc", 0.3351, 0.2727, 0.5446], ["O", 0.4328, 0.7054, 0.3833], ["Sc", 0.8618, 0.5045, 0.7234], ["O", 0.218, 0.4335, 0.6416], ["O", 0.0231, 0.7621, 0.52], ["Sc", 0.6692, 0.6353, 0.7227], ["O", 0.9264, 0.7824, 0.2875], ["O", 0.3462, 0.4488, 0.5238], ["O", 0.7318, 0.0589, 0.4544], ["O", 0.1115, 0.5944, 0.5377], ["O", 0.932, 0.7328, 0.7325], ["O", 0.0883, 0.8499, 0.6112], ["O", 0.024, 0.965, 0.6858], ["Ta", 0.1103, 0.6947, 0.4744], ["O", 0.2358, 0.7316, 0.7875], ["O", 0.8564, 0.3353, 0.6806], ["Ta", 0.1953, 0.5404, 0.7854], ["O", 0.9639, 0.5893, 0.4296], ["O", 0.2871, 0.5399, 0.7299], ["O", 0.8238, 0.249, 0.5692], ["Ta", 0.7581, 0.5168, 0.4274], ["O", 0.0955, 0.3317, 0.7992], ["Sc", 0.5679, 0.5698, 0.5063], ["O", 0.3251, 0.8215, 0.4926], ["O", 0.6223, 0.8228, 0.8813], ["O", 0.717, 0.0301, 0.646], ["Ta", 0.0836, 0.8246, 0.6819], ["Ta", 0.7673, 0.9736, 0.8396], ["Ta", 0.5256, 0.6728, 0.8343], ["O", 0.7049, 0.5085, 0.6754], ["O", 0.9954, 0.2374, 0.4176], ["O", 0.3336, 0.2704, 0.8119], ["Ta", 0.3679, 0.6244, 0.6592], ["Sc", 0.6945, 0.3045, 0.5316], ["Ta", 0.2021, 0.2585, 0.6486], ["O", 0.2573, 0.9419, 0.7174], ["O", 0.9314, 0.0551, 0.8749], ["O", 0.8799, 0.9222, 0.5922], ["Sc", 0.9978, 0.6369, 0.5848], ["O", 0.6032, 0.3065, 0.3818], ["Ta", 0.3615, 0.0083, 0.4738], ["Ta", 0.4324, 0.6173, 0.3248], ["O", 0.6761, 0.082, 0.8444], ["O", 0.3991, 0.3378, 0.6194], ["Ta", 0.4373, 0.3228, 0.3867], ["O", 0.4862, 0.9983, 0.414], ["O", 0.1751, 0.8685, 0.4345], ["O", 0.7835, 0.2995, 0.7732], ["O", 0.5451, 0.4558, 0.4382], ["O", 0.3874, 0.0233, 0.8018], ["O", 0.6166, 0.7322, 0.3065], ["O", 0.0253, 0.5682, 0.3034], ["O", 0.7637, 0.8412, 0.7012], ["Ta", 0.7424, 0.2099, 0.6311], ["O", 0.9824, 0.9811, 0.3772], ["O", 0.1898, 0.5582, 0.4522], ["Ta", 0.8633, 0.9831, 0.6534], ["O", 0.1468, 0.1556, 0.5885], ["Sc", 0.7977, 0.7924, 0.3431], ["O", 0.5124, 0.5567, 0.7747], ["O", 0.2845, 0.348, 0.4205], ["Ta", 0.5488, 0.4129, 0.8119], ["O", 0.0009, 0.1822, 0.6746], ["O", 0.589, 0.2894, 0.85], ["Sc", 0.9223, 0.908, 0.759], ["Ta", 0.4033, 0.8766, 0.7534], ["Sc", 0.1732, 0.995, 0.3782], ["O", 0.72, 0.5155, 0.7764], ["O", 0.0258, 0.6344, 0.6646], ["O", 0.5519, 0.5293, 0.8673], ["O", 0.4492, 0.4524, 0.3356], ["O", 0.8703, 0.0674, 0.7759], ["O", 0.7733, 0.618, 0.3699], ["Ta", 0.6664, 0.1711, 0.4137], ["Ta", 0.307, 0.1232, 0.7627], ["O", 0.3431, 0.1377, 0.4232], ["O", 0.2681, 0.2085, 0.7063], ["Ta", 0.1617, 0.4098, 0.4087], ["O", 0.5217, 0.6084, 0.6707], ["O", 0.3758, 0.6842, 0.5942], ["H", 0.0839, 0.5281, 0.313], ["H", 0.2694, 0.2151, 0.3061], ["H", 0.3955, 0.7184, 0.2423], ["H", 0.1035, 0.7501, 0.1867], ["H", 0.31, 0.1109, 0.8812], ["H", 0.1828, 0.0383, 0.9183], ["H", 0.2574, 0.4448, 0.8817], ["H", 0.2612, 0.3389, 0.9215]]}, "structure_after_r2scan": {"lattice_angstrom": [[11.0, 0.0, 0.0], [-5.5, 9.526, 0.0], [0.0, 0.0, 26.447]], "sites_fractional": [["Mo", 0.1735, 0.6437, 0.0558], ["S", 0.8396, 0.3093, 0.9962], ["S", 0.8391, 0.3091, 0.1145], ["Mo", 0.3401, 0.9762, 0.0558], ["S", 0.006, 0.6428, 0.9966], ["S", 0.005, 0.6419, 0.1142], ["Mo", 0.1725, 0.1433, 0.0558], ["S", 0.8392, 0.8095, 0.9961], ["S", 0.8384, 0.8094, 0.1146], ["Mo", 0.3396, 0.4771, 0.0558], ["S", 0.0068, 0.1437, 0.9965], ["S", 0.0058, 0.1431, 0.1147], ["Mo", 0.5067, 0.8098, 0.0551], ["S", 0.1729, 0.4779, 0.9969], ["S", 0.1729, 0.4767, 0.1149], ["Mo", 0.5069, 0.3095, 0.0557], ["S", 0.1716, 0.9747, 0.9977], ["S", 0.1726, 0.9764, 0.1146], ["Mo", 0.6726, 0.6427, 0.0552], ["S", 0.3406, 0.31, 0.9974], ["S", 0.3399, 0.31, 0.1148], ["Mo", 0.8398, 0.9765, 0.0553], ["S", 0.5057, 0.6426, 0.9961], ["S", 0.5067, 0.6436, 0.1145], ["Mo", 0.6729, 0.1428, 0.0553], ["S", 0.3397, 0.8098, 0.9964], ["S", 0.3411, 0.8101, 0.1147], ["Mo", 0.8387, 0.4753, 0.0554], ["S", 0.5061, 0.1427, 0.9963], ["S", 0.5068, 0.1428, 0.1147], ["Mo", 0.0047, 0.8089, 0.0558], ["S", 0.6726, 0.4757, 0.9962], ["S", 0.6729, 0.4764, 0.1145], ["Mo", 0.0063, 0.31, 0.0556], ["S", 0.6735, 0.9767, 0.9961], ["S", 0.6731, 0.9762, 0.1143], ["O", 0.2248, 0.1064, 0.8918], ["O", 0.5312, 0.1269, 0.5019], ["O", 0.627, 0.6147, 0.58], ["O", 0.3382, 0.6574, 0.2684], ["O", 0.7236, 0.8647, 0.4059], ["Sc", 0.1233, 0.1946, 0.8394], ["Ta", 0.8841, 0.04, 0.4302], ["O", 0.5077, 0.7158, 0.4903], ["O", 0.7917, 0.4899, 0.5794], ["O", 0.1488, 0.7963, 0.2187], ["O", 0.7493, 0.3489, 0.4556], ["O", 0.3762, 0.7941, 0.6901], ["O", 0.5085, 0.2661, 0.7551], ["Sc", 0.3158, 0.6208, 0.5243], ["O", 0.1164, 0.0428, 0.7901], ["O", 0.2545, 0.0635, 0.5197], ["O", 0.751, 0.8087, 0.8053], ["Ta", 0.0677, 0.7534, 0.2842], ["Ta", 0.6116, 0.46, 0.6094], ["Sc", 0.0445, 0.9541, 0.5467], ["O", 0.3275, 0.5862, 0.8455], ["O", 0.1998, 0.4755, 0.3442], ["O", 0.5437, 0.3721, 0.5375], ["O", 0.279, 0.1839, 0.3365], ["O", 0.5082, 0.8155, 0.7887], ["Ta", 0.6112, 0.1773, 0.7985], ["O", 0.5697, 0.0553, 0.7393], ["O", 0.0219, 0.4945, 0.7546], ["O", 0.1961, 0.8827, 0.3269], ["O", 0.9619, 0.0086, 0.4855], ["O", 0.7525, 0.1646, 0.3591], ["Sc", 0.5458, 0.8517, 0.4361], ["O", 0.5934, 0.2432, 0.6144], ["Sc", 0.9379, 0.2725, 0.7429], ["O", 0.2168, 0.3534, 0.8966], ["O", 0.7658, 0.6376, 0.4801], ["Sc", 0.3322, 0.2746, 0.5438], ["O", 0.428, 0.7096, 0.3833], ["Sc", 0.8605, 0.5082, 0.7227], ["O", 0.2158, 0.4381, 0.6425], ["O", 0.0194, 0.7641, 0.5204], ["Sc", 0.6693, 0.6406, 0.7222], ["O", 0.9216, 0.7858, 0.2878], ["O", 0.3431, 0.4515, 0.5241], ["O", 0.7268, 0.0653, 0.454], ["O", 0.1105, 0.5997, 0.5388], ["O", 0.9299, 0.7384, 0.732], ["O", 0.0876, 0.8549, 0.6111], ["O", 0.0228, 0.9697, 0.6853], ["Ta", 0.11, 0.6996, 0.4749], ["O", 0.2347, 0.7362, 0.7883], ["O", 0.8554, 0.3395, 0.68], ["Ta", 0.1939, 0.5444, 0.7859], ["O", 0.9619, 0.5926, 0.4307], ["O", 0.2875, 0.5451, 0.7309], ["O", 0.8213, 0.2547, 0.5683], ["Ta", 0.7598, 0.5286, 0.4282], ["O", 0.0955, 0.3358, 0.7995], ["Sc", 0.5641, 0.5717, 0.5055], ["O", 0.3232, 0.8265, 0.4923], ["O", 0.6243, 0.8288, 0.8816], ["O", 0.715, 0.0346, 0.6443], ["Ta", 0.0826, 0.83, 0.6816], ["Ta", 0.7679, 0.9801, 0.8394], ["Ta", 0.5257, 0.6787, 0.8349], ["O", 0.7047, 0.5143, 0.6744], ["O", 0.994, 0.2428, 0.4176], ["O", 0.3346, 0.2759, 0.8116], ["Ta", 0.3666, 0.6292, 0.6594], ["Sc", 0.6908, 0.3066, 0.53], ["Ta", 0.202, 0.2635, 0.6476], ["O", 0.2563, 0.9477, 0.7177], ["O", 0.9324, 0.0642, 0.8746], ["O", 0.8776, 0.9225, 0.5926], ["Sc", 0.9952, 0.6411, 0.585], ["O", 0.5886, 0.2955, 0.3768], ["Ta", 0.3575, 0.0124, 0.4728], ["Ta", 0.4281, 0.6225, 0.3248], ["O", 0.6732, 0.0853, 0.8438], ["O", 0.3969, 0.3411, 0.619], ["Ta", 0.4332, 0.3252, 0.3858], ["O", 0.4798, 0.0014, 0.4134], ["O", 0.1702, 0.8721, 0.4348], ["O", 0.7834, 0.3042, 0.7725], ["O", 0.5472, 0.4523, 0.4385], ["O", 0.3864, 0.0289, 0.802], ["O", 0.612, 0.7385, 0.3063], ["O", 0.0153, 0.57, 0.3042], ["O", 0.7622, 0.8472, 0.7014], ["Ta", 0.7404, 0.2148, 0.6304], ["O", 0.9765, 0.9858, 0.3767], ["O", 0.1875, 0.5631, 0.4529], ["Ta", 0.8608, 0.9875, 0.653], ["O", 0.1433, 0.1613, 0.5875], ["Sc", 0.7938, 0.8, 0.3427], ["O", 0.5135, 0.564, 0.775], ["O", 0.2866, 0.3562, 0.422], ["Ta", 0.5476, 0.4181, 0.8117], ["O", 0.9991, 0.1856, 0.6744], ["O", 0.5909, 0.2962, 0.849], ["Sc", 0.9224, 0.914, 0.7587], ["Ta", 0.4011, 0.8802, 0.7538], ["Sc", 0.1664, 0.9985, 0.378], ["O", 0.7185, 0.5189, 0.7754], ["O", 0.0217, 0.6382, 0.6647], ["O", 0.5502, 0.5335, 0.8674], ["O", 0.4478, 0.459, 0.3361], ["O", 0.8675, 0.072, 0.7752], ["O", 0.7693, 0.6247, 0.3701], ["Ta", 0.6596, 0.1745, 0.4106], ["Ta", 0.3064, 0.1281, 0.7617], ["O", 0.3359, 0.1399, 0.4229], ["O", 0.2663, 0.2117, 0.7057], ["Ta", 0.1614, 0.4147, 0.4095], ["O", 0.5202, 0.6134, 0.6709], ["O", 0.3762, 0.6894, 0.5945], ["H", 0.0752, 0.5319, 0.3141], ["H", 0.2557, 0.22, 0.3073], ["H", 0.3911, 0.731, 0.2444], ["H", 0.1022, 0.7493, 0.1878], ["H", 0.2995, 0.0957, 0.8769], ["H", 0.1771, 0.0303, 0.9158], ["H", 0.2645, 0.4496, 0.8816], ["H", 0.2855, 0.3463, 0.9175]]}, "definitions": "The barrier for holes is the channel's valence edge less the insulator's, and that for electrons is the insulator's conduction edge less the channel's. By our own rule, the glass's valence edge passes over one filled level for every 20 anions, which in oxides usually puts it 0.2 to 0.7 eV under the highest, and with nitrogen can put it further. Its conduction edge passes over up to as many empty levels that are spread over fewer than ten atoms.", "run_times": ["r²SCAN and HSE06 on the channel in our DFT code, 2 runs (3 to 12 atoms): 8 to 30 s each on 16 vCPUs (AMD EPYC, Intel Xeon).", "melt, quench and vibrations of the glass with PET-MAD, 6 runs (99 atoms): 2,067 to 2,148 s each on 4 vCPUs (AMD EPYC).", "r²SCAN relaxation of the glass in our DFT code, 6 runs (99 atoms): 135 to 538 s each on 16 vCPUs (AMD EPYC, Intel Xeon).", "levels of the glass in our DFT code, once with HSE06 and twice with dielectric-dependent PBE0, 6 runs (99 atoms): 218 to 419 s each on 16 vCPUs (AMD EPYC).", "melt and quench of the film with PET-MAD, 16 runs (124 atoms): 1,950 to 2,430 s each on 4 vCPUs (AMD EPYC).", "relaxation of the sheet on the film with PET-MAD and D3, 16 runs (160 atoms): 234 to 647 s each on 4 vCPUs (AMD EPYC, Intel Xeon).", "r²SCAN+rVV10 relaxation of the stack in our DFT code, 16 runs (160 atoms): 65 to 120 s each on 16 vCPUs (AMD EPYC, Intel Xeon)."]}